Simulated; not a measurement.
{"formula": "Sr2Pt3ZnSn4", "space_group": "P-4m2", "property": "plasma frequency and Fermi velocity", "method": {"name": "r²SCAN", "program": "The DFT code and BoltzTraP2 26.3.1", "known_error": "In our tests on 28 metals, its plasma frequencies missed the measured ones by 13% in the median and were mostly too high, most of all in the magnets Fe and FeSn, at 1.7 and 2.6 times the measured."}, "notes": ["BoltzTraP2 interpolated the bands from 1470 irreducible k-points. The sums over the Fermi surface are at 300 K, without spin–orbit coupling. The plasma frequency is Drude's, unscreened. All electrons are taken to have one mean free path λ, which isn't calculated. Correlations that make electrons heavier are left out."], "values": {"plasma_frequency_eV": 4.85, "rms_fermi_velocity_1e5_m_per_s": 7.19, "resistivity_times_mean_free_path_1e-16_ohm_m2": 15.6, "lowest_plasma_frequency_eV": 3.82, "highest_plasma_frequency_eV": 5.3, "resistivity_times_mean_free_path_along_best_axis_1e-16_ohm_m2": 13.1, "resistivity_times_mean_free_path_along_worst_axis_1e-16_ohm_m2": 25.3}, "structure": {"cell": {"a": 4.609, "c": 10.954}, "sites": [["Sr", "2g", 0, 0.5, 0.2453], ["Pt", "1a", 0, 0, 0], ["Pt", "2g", 0, 0.5, 0.6264], ["Zn", "1b", 0.5, 0.5, 0], ["Sn", "1c", 0.5, 0.5, 0.5], ["Sn", "1d", 0, 0, 0.5], ["Sn", "2g", 0, 0.5, 0.8689]], "relaxed_in": "r²SCAN", "starting_structure": "a calculated one from the Alexandria database"}, "ground_state": {"method": "r²SCAN", "program": "dft", "energy_above_hull_meV_per_atom": 23, "magnetic_order": "none"}, "notes_on_the_results": {"notes": ["The plasma frequency is 5.30 eV in the ab plane and 3.82 along c, with a root mean square of 4.85. On their own k-mesh, these sums have 0.41 states per eV and atom at the Fermi level.", "The resistivity times λ is 13.1 × 10⁻¹⁶ Ω m² in the ab plane and 25.3 along c, with a harmonic mean of 15.6."]}, "run_times": {"this_property": ["r²SCAN single point with band energies (10 atoms, 196 k-points, bands at 40 k-points): 32 s on 4 vCPUs (AMD EPYC).", "r²SCAN single point with band energies, 8 runs (10 atoms, 196 k-points): from 15 s (bands at 98 k-points) to 55 s (bands at 1,470 k-points) on 16 vCPUs (AMD EPYC), summing to 4.5 min.", "BoltzTraP2, band interpolation and Boltzmann transport, 5 runs (10 atoms, 6 bands): from 6 s (40 irreducible k-points) to 17 s (1,470 irreducible k-points) on 4 vCPUs (AMD EPYC), summing to 48 s.", "Together these used 77 vCPU-minutes."]}}